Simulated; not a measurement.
{"formula": "Tl2LaPrS4", "space_group": "P2/m", "property": "effective masses", "method": {"name": "r²SCAN+rVV10 without spin–orbit coupling or phonons, as the bare bands' conductivity masses, averaged over each edge's carriers at 300 K", "program": "Our DFT code and BoltzTraP2 26.3.1", "known_error": "We have no test with 4f electrons in the core, and in our tests against HSE06 with spin–orbit coupling, r²SCAN's mean masses were 8% off for the electrons of 12 semiconductors and 13% off for the holes of nine, which were mostly too light."}, "notes": ["A carrier's mass is the harmonic mean over directions.", "The distance to the next band is the least at one k-point, among the states within 0.1 eV of the edge.", "Real 4f levels, which are left out, can lie within the gap, and then take the place of a band edge.", "Coordinates of k are in the reciprocal axes of the conventional cell.", "The remaining notes are on the crystal's structure and ground state.", "Pr is calculated as trivalent, with its 4f electrons held in the core, so their moment and levels are left out. Its PAW file is pslibrary's, regenerated with an added f projector that was set by agreement with VASP.", "The gap in r²SCAN+rVV10 is typically 20 to 30% too narrow, by our tests.", "The ground state's values with spin–orbit coupling are our DFT code's without it, plus the changes that VASP finds in r²SCAN, since our DFT code can't add it with our PAW files that hold 4f electrons in the core."], "values": {"electron_mass_mₑ": 1.2, "electron_masses_by_direction_mₑ": {"along b": 0.85, "at 3° from a": 0.94, "at 3° from the normal to the ab plane": 3.5}, "electron_density_of_states_mass_mₑ": 1.6, "effective_density_of_conduction_states_at_300_K_per_cm3": 5.2e+19, "conduction_bottom_at": "zone-boundary point k = (0.5, 0.5, −0.5)", "distance_to_the_next_conduction_band_eV": 0.05, "hole_mass_mₑ": 0.4, "hole_masses_by_direction_mₑ": {"normal to the ab plane": 0.27, "along b": 0.53, "along a": 0.54}, "hole_density_of_states_mass_mₑ": 0.41, "effective_density_of_valence_states_at_300_K_per_cm3": 6.6e+18, "valence_top_at": "zone-boundary point k = (0, 0, 0.5)", "distance_to_the_next_valence_band_eV": 0.49}, "structure": {"cell": {"a": 7.306, "b": 4.218, "c": 7.782, "beta": 108.23}, "sites": [["Tl", "1a", 0, 0, 0], ["Tl", "1e", 0.5, 0.5, 0], ["La", "1f", 0, 0.5, 0.5], ["Pr", "1g", 0.5, 0, 0.5], ["S", "2m", 0.2382, 0, 0.7088], ["S", "2n", 0.2656, 0.5, 0.2911]], "relaxed_in": "r²SCAN+rVV10", "starting_structure": "a calculated one from the Alexandria database"}, "ground_state": {"method": "r²SCAN+rVV10", "program": "our DFT code", "energy_above_hull_meV_per_atom": 4, "magnetic_order_without_4f_moments": "none"}, "run_times": {"this_property": ["Our DFT code, r²SCAN+rVV10 single point with band energies, 5 runs (8 atoms, 48 k-points): from 5 s (bands at 72 k-points) to 22 s (bands at 320 k-points) on 16 vCPUs (Intel Xeon), summing to 56 s.", "BoltzTraP2, band interpolation and Boltzmann transport (8 atoms, 5 bands, 568 irreducible k-points): 6 s on 4 vCPUs (AMD EPYC).", "Together these used 15 vCPU-minutes."]}}